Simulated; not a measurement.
{"formula": "LiNi2P3O10", "space_group": "P2_1/m", "property": "refractive index and optical absorption", "method": {"name": "r²SCAN+U by independent particles, moved to HSE06's gap, without excitons, local fields, phonons or spin–orbit coupling", "program": "dft", "known_error": "We have no test on magnets, and in our tests on 54 other crystals with direct gaps over 1.2 eV, it missed the refractive index measured below the gap by 3% on average."}, "notes": ["In a magnet one shift for all transitions is crude, and those within an ion's own shell, which colour many such crystals, are missing.", "The onsets share the error of HSE06's gap. In our tests on 44 magnetic insulators of 3d metals, HSE06 missed the measured gap, mostly an edge of absorption, by 0.7 eV on average, and was usually too wide.", "Coordinates of k are in the reciprocal axes of the conventional cell.", "The remaining notes are on the crystal's structure and ground state.", "In our tests on oxides of divalent Mn or Ni, the gap in r²SCAN with a U was mostly too narrow, by up to 1.8 eV.", "r²SCAN+U can choose the wrong magnetic order, or give one to a crystal that really has none."], "structure": {"cell": {"a": 4.588, "b": 8.366, "c": 8.923, "beta": 98.01}, "sites": [["Li", "2a", 0, 0, 0], ["Ni", "4f", 0.0357, 0.0694, 0.3366], ["P", "2e", 0.3322, 0.25, 0.8214], ["P", "2e", 0.4632, 0.25, 0.146], ["P", "2e", 0.6016, 0.25, 0.5347], ["O", "2e", 0.2931, 0.25, 0.4458], ["O", "2e", 0.5538, 0.25, 0.9758], ["O", "2e", 0.5681, 0.25, 0.7104], ["O", "2e", 0.7677, 0.25, 0.2398], ["O", "4f", 0.1593, 0.0977, 0.8123], ["O", "4f", 0.2292, 0.5969, 0.4869], ["O", "4f", 0.2886, 0.0982, 0.1602]], "relaxed_in": "r²SCAN+U (U = 2.4 eV on Ni)", "starting_structure": "a measured one from the Crystallography Open Database"}, "values": {"refractive_index_at_long_wavelengths": 1.68, "electronic_permittivity": 2.82, "refractive_index_at_589_nm": 1.69, "refractive_index_at_589_nm_by_polarisation": {"at 12° from c": 1.69, "at 20° from a": 1.69, "along b": 1.7}, "birefringence_at_long_wavelengths": 0.015, "birefringence_at_589_nm": 0.016, "abbe_number": 68, "onset_of_direct_absorption_at_1_per_μm_eV": 5.77, "onset_above_band_gap_eV": 0.12, "onset_of_direct_absorption_at_10_per_μm_eV": 6.84, "direct_absorption_at_589_nm_per_μm": 0, "efficiency_of_an_ideal_solar_cell_0.5_μm_thick_by_direct_absorption_percent": 0.0}, "ground_state": {"method": "r²SCAN+U", "program": "dft", "energy_above_hull_meV_per_atom": 0, "magnetic_order": "antiferromagnetic"}, "notes_on_the_results": {"notes": ["Every transition is moved up by 1.28 eV, which makes the least direct gap 5.68 eV, as in HSE06. The band gap in HSE06 is 5.65 eV, and without phonons nothing is absorbed between the two.", "The transition across r²SCAN+U's least direct gap, at the zone-boundary point k = (0.5, 0, 0), is weak: its Kane energy 2|p|²/m is 0.02 eV, as a mean over polarisations. No transition at that point up to 3.0 eV higher has a mean Kane energy of 1 eV.", "Some polarisation reaches 1 per μm at 5.75 eV, and at 5.86 eV all of them do, a spread of 0.11 eV. The first polarisation lies perpendicular to the bc plane and the last at 4° from c, 85° apart.", "Up to 13 eV, the mean ε₂, smoothed, has peaks of 0.45 at 6.1 eV, 0.85 at 7.1 eV and 3.5 at 12.0 eV."]}, "run_times": {"this_property": ["HSE06 single point with band energies (32 atoms, 16 k-points, bands at 4 k-points, spin-polarised): 79 s on 16 vCPUs (AMD EPYC).", "r²SCAN+U single point with independent-particle optics, 2 runs (32 atoms, 126 k-points, spin-polarised): 2.9 min (1 k-point for the optics, 70 empty bands) and 21 min (101 empty bands) on 16 vCPUs.", "Together these used 6.8 vCPU-hours."]}}